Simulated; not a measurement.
{"formula": "MnSnSe3", "space_group": "P2_1/m", "property": "Bader charges", "method": {"name": "r²SCAN+rVV10, with Bader's analysis of the density", "program": "our DFT code", "known_error": "In our tests on over 100 crystals, our DFT code's and VASP's mean charges of an element differed by 0.01 e in the median, and by about 0.3 e at most, in perchlorates, where our DFT code's match a calculation with all the electrons."}, "notes": ["Sites are numbered by element in the order of the structure's list, and are given only where an element's atoms differ by 0.05 e or more.", "A Bader charge is not an oxidation state: in a salt it's usually smaller, and in an alloy it also counts how the atoms share the space.", "Our own script averages the atoms' charges, and gives any maximum of the density on a bond between two like atoms of a non-metal or metalloid to those atoms.", "Electrons between the atoms, as in an electride, count as an atom's unless the density has a maximum there.", "The values leave out spin–orbit coupling.", "The remaining notes are on the crystal's structure and ground state.", "Without a U, r²SCAN+rVV10 can turn an insulating sulfide or selenide with moments into a metal, as r²SCAN did GaV₄S₈ in our tests, though most such metals had no gap in HSE06 either.", "r²SCAN+rVV10 can give a metal moments that are too large, or that the real one lacks, and can choose the wrong order."], "structure": {"cell": {"a": 6.655, "b": 3.821, "c": 9.356, "beta": 90.6}, "sites": [["Mn", "2e", 0.0782, 0.25, 0.3199], ["Sn", "2e", 0.4214, 0.25, 0.698], ["Se", "2e", 0.075, 0.25, 0.8261], ["Se", "2e", 0.3899, 0.25, 0.1585], ["Se", "2e", 0.7633, 0.25, 0.5048]], "relaxed_in": "r²SCAN+rVV10", "starting_structure": "a calculated one from the Alexandria database"}, "values": {"mean_charges_e": {"Mn": 1.16, "Sn": 1.2, "Se": -0.79}, "charges_of_unlike_sites_e": {"Se1": -0.75, "Se2": -0.71, "Se3": -0.9}, "mean_basin_volumes_Å3": {"Mn": 11.9, "Sn": 18.5, "Se": 29.5}}, "ground_state": {"method": "r²SCAN+rVV10", "program": "our DFT code", "energy_above_hull_meV_per_atom": 52, "magnetic_order": "antiferromagnetic"}, "run_times": {"this_property": ["Our DFT code, r²SCAN+rVV10 single point with Bader charges (20 atoms, 192 k-points, spin-polarised): 87 s on 16 vCPUs (AMD EPYC)."]}}